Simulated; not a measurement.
{"material": "amorphous Ge₂₈As₂₇Te₂₆S₁₉", "nominal_atomic_percent": {"As": 27.0, "Ge": 28.0, "S": 19.0, "Te": 26.0}, "how_its_cells_were_made": "A learned potential (a NEP) cooled 6 melts of about 100 atoms (starting temperature 1200 K) at 0.7 K/ps, under 0.3 GPa, and another, PET-MAD, annealed them. VASP, in r²SCAN+rVV10 without spin, then relaxed each glass's atoms and volume at 0 K. The melts were cooled under a load, which was chosen to bring six trial glasses near their measured densities. So fast a quench leaves more disorder than a real glass has, and the composition may really crystallise or unmix.", "cell": "Number 1 of 6. One cell's values scatter about the glass's.", "atoms_in_the_cell": {"As": 26, "Ge": 27, "S": 18, "Te": 25}, "structure": {"method": "A learned potential's quench, last relaxed in r²SCAN+rVV10 by our DFT code.", "cubic_cell_side_angstrom": 13.94, "positions_angstrom": {"As": [[2.87, 8.74, 2.67], [12.75, 8.63, 9.83], [0.19, 2.26, 2.13], [4.06, 3.8, 8.03], [3.02, 7.68, 7.7], [6.19, 7.56, 13.56], [7.41, 3.94, 0.24], [2.31, 6.31, 2.53], [1.97, 6.67, 0.11], [13.22, 1.72, 12.12], [0.87, 0.56, 3.78], [10.64, 8.64, 11.23], [2.26, 4.28, 13.3], [11.25, 2.66, 9.67], [13.79, 5.79, 2.79], [6.62, 9.0, 1.64], [9.58, 9.94, 0.59], [5.14, 8.23, 3.52], [4.85, 5.37, 6.29], [6.71, 1.67, 1.0], [1.57, 13.06, 11.36], [10.42, 6.72, 8.38], [9.92, 12.12, 11.63], [8.21, 3.61, 4.38], [6.03, 12.42, 2.73], [11.35, 10.45, 12.84]], "Ge": [[13.53, 7.09, 0.76], [4.48, 10.61, 7.61], [4.92, 5.02, 9.97], [3.89, 12.39, 10.77], [5.48, 10.55, 4.38], [7.68, 1.44, 3.39], [4.86, 1.64, 10.67], [9.33, 1.87, 8.34], [6.68, 7.36, 6.65], [4.27, 1.31, 4.4], [8.76, 5.14, 9.27], [6.03, 1.38, 8.43], [13.69, 12.31, 5.91], [13.06, 3.83, 6.53], [2.82, 8.2, 10.1], [2.12, 5.36, 7.99], [11.99, 4.78, 8.49], [12.76, 9.52, 3.17], [0.78, 8.67, 7.0], [1.94, 9.48, 4.86], [13.68, 0.63, 0.27], [1.95, 1.66, 5.9], [10.18, 0.99, 1.26], [8.91, 4.31, 2.12], [11.7, 1.26, 5.7], [9.85, 7.5, 0.54], [12.64, 10.9, 8.9]], "S": [[9.8, 0.54, 6.56], [4.17, 13.69, 2.69], [11.72, 13.44, 0.66], [5.71, 3.63, 11.51], [9.49, 0.18, 3.21], [8.28, 6.98, 12.91], [10.8, 3.15, 1.44], [7.98, 0.48, 9.42], [11.63, 3.33, 4.88], [8.07, 3.65, 7.71], [8.44, 0.71, 13.82], [9.53, 6.46, 2.49], [3.41, 6.25, 11.14], [11.69, 6.74, 13.39], [12.62, 13.88, 4.11], [3.48, 11.18, 5.31], [13.69, 9.28, 1.17], [0.4, 11.03, 3.93]], "Te": [[1.26, 11.08, 8.23], [9.32, 6.84, 6.05], [11.5, 10.88, 6.56], [7.0, 10.51, 6.54], [1.46, 4.49, 5.54], [13.55, 1.4, 7.59], [9.02, 10.31, 9.95], [5.59, 4.0, 4.18], [1.52, 12.68, 0.02], [10.41, 10.56, 2.99], [2.67, 2.75, 1.49], [4.13, 13.29, 8.25], [2.16, 1.68, 11.0], [5.71, 13.55, 12.16], [13.58, 4.02, 13.17], [5.23, 10.96, 0.64], [6.77, 6.88, 9.41], [0.26, 5.09, 9.86], [12.03, 13.02, 10.32], [5.46, 5.46, 1.05], [9.7, 3.91, 11.34], [4.77, 9.88, 10.8], [6.49, 0.32, 5.45], [12.77, 7.32, 4.57], [0.75, 9.09, 11.51]]}}, "density": {"method": "The volume that VASP's r²SCAN+rVV10 gave after the learned potential's quench.", "known_error": "It was about 4% under the measured density in 32 chalcogenide glasses and films.", "g_per_cm3": 4.71}, "thermal_conductivity": {"method": "Calculated by the harmonic theory of Allen and Feldman, in r²SCAN+rVV10 without spin, by our plane-wave PAW DFT code. That relaxed the cell's atoms again at its volume, to 0.003 eV/Å, and found its force constants by perturbation theory, at 300 eV and Γ. They were interpolated to 4×4×4 wavevectors. The long-ranged forces of the Born charges are left out in this cell, where the filled and empty levels at that k-point, which may be a defect's, lie within 0.5 eV, and the levels there are smeared by 0.05 eV. A mode's diffusivity sums its couplings to the others by the heat flux, and we gave that sum's delta function a Gaussian's standard deviation of 0.46 meV, which is four spacings of the lower half of the modes. The modes have Bose–Einstein statistics, and the structure is frozen at every temperature. Anharmonicity, the long free paths of sound waves, any electrons' heat and a film's interfaces are left out.", "known_error": "It usually reads low, and it failed its check on changes. For about 35 chalcogenide glasses and films at room temperature, it gave a median of about 0.75 of the measured value, and 0.6 to 1.15 for eight in ten. Most bulk selenides read about 0.7, as did Ge₂Sb₂Te₅, the best-measured film, while one laboratory's films and two Te-rich glasses mostly read high. It followed the changes among bulk Ge–Ga–Se glasses, but among like tellurides it did worse than assuming none. Other temperatures are unchecked, and many such glasses soften or crystallise below 600 K.", "at_300_k_w_per_m_k": 0.143, "along_x_y_and_z_at_300_k_w_per_m_k": [0.153, 0.142, 0.134], "by_temperature_w_per_m_k": {"100 K": 0.13, "150 K": 0.138, "200 K": 0.141, "250 K": 0.142, "300 K": 0.143, "400 K": 0.144, "500 K": 0.144, "600 K": 0.145}}, "run_times": ["r²SCAN+rVV10 relaxation, perturbation theory and Allen–Feldman sums in our DFT code (96 atoms): 821 s on 16 vCPUs (AMD EPYC)."]}